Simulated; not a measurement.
{"formula": "CoCrO4", "space_group": "Cmcm", "property": "electronic permittivity and Born charges", "method": {"name": "HSE06 perturbation theory, with the ions held, on the structure from r²SCAN+U (U = 2.3 eV on Co and 1 eV on Cr), in its magnetic order and averaged over that order's domains", "program": "dft", "known_error": "In our tests of HSE06 on 15 magnetic insulators, beside four in which it gave no value or didn't finish, the electronic permittivity was typically 6% from the measured one, and no crystal's mean error was much over 10%, except in two compounds of Eu, whose values were 20 and 51% too high."}, "notes": ["The indices and the reflectance, at normal incidence, hold well below the gap and above the vibrations, and the polarisability is by Clausius and Mossotti's relation. A single permittivity is a mean over directions, and the single index and the reflectance follow from the mean electronic permittivity. The principal indices are listed lowest first, and the birefringence is their spread.", "Tensors have x along a and y in the plane of a and b, and a Born tensor is that of the atom at its site's listed position, with a row for each direction of the field. An element's sites are numbered in the structure's order.", "The structure's stability wasn't tested in HSE06.", "The remaining notes are on the crystal's structure and ground state.", "In our tests on oxides, the gap in r²SCAN with a U missed measured ones by 0.5 eV on average, and was about as often too wide as too narrow.", "r²SCAN+U can choose the wrong magnetic order, or give one to a crystal that really has none."], "structure": {"cell": {"a": 5.504, "b": 8.242, "c": 6.291}, "sites": [["Co", "4a", 0, 0, 0], ["Cr", "4c", 0, 0.359, 0.25], ["O", "8f", 0, 0.2455, 0.0418], ["O", "8g", 0.2527, 0.4753, 0.25]], "relaxed_in": "r²SCAN+U (U = 2.3 eV on Co and 1 eV on Cr)", "starting_structure": "a measured one from the Crystallography Open Database"}, "values": {"electronic_permittivity": 4.6, "refractive_index": 2.15, "principal_refractive_indices": [2.025, 2.173, 2.231], "birefringence": 0.206, "reflectance_below_the_gap": 0.133, "electronic_polarisability_Å3_per_formula_unit": 9.29, "electronic_permittivity_tensor": [[4.98, 0, 0], [0, 4.72, 0], [0, 0, 4.1]], "born_charges_e": [{"site": "Co", "mean": 2.55, "tensor": [[3.03, 0, 0], [0, 2.31, -1.17], [0, 0.49, 2.32]]}, {"site": "Cr", "mean": 3.78, "tensor": [[4.38, 0, 0], [0, 3.75, 0], [0, 0, 3.22]]}, {"site": "O1", "mean": -1.26, "tensor": [[-0.45, 0, 0], [0, -1.56, -0.97], [0, -1.24, -1.76]]}, {"site": "O2", "mean": -1.91, "tensor": [[-3.25, -1.34, 0], [-1.48, -1.47, 0], [0, 0, -1.0]]}]}, "ground_state": {"method": "r²SCAN+U", "program": "dft", "energy_above_hull_meV_per_atom": 0, "magnetic_order": "antiferromagnetic"}, "run_times": {"this_property": ["HSE06 single point (24 atoms, 16 k-points, spin-polarised): 9.6 min on 16 vCPUs (AMD EPYC).", "HSE06 DFPT permittivity and Born charges with their ground state (24 atoms, 16 k-points, spin-polarised): 30 min on 32 vCPUs (AMD EPYC).", "Together these used 19 vCPU-hours."]}}